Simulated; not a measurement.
{"fragment": "CH3C(CH2)O", "formula": "C3H5O", "face": "W(110)", "about": "Part of a network of reactions for the thermal atomic layer deposition of W on itself. The slab was cut from the crystal at rev-vdW-DF2's lattice (a = 3.172 Å), and is 6.7 Å thick, with its lowest 50% of atoms held. In rev-vdW-DF2's tests of this slab with Cl, CO and an adatom, a finer k-mesh than the energies' moved an energy of adsorption by up to 0.04 eV (2.1%), a wider cell (where the site was the same) by 0.010 eV (0.5%), and more held layers by 0.02 eV (0.8%), where the percentages are of those energies' mean size.", "method": "Plane-wave PAW DFT. rev-vdW-DF2 made the structures and vibrations, from starts that learned potentials proposed, and r²SCAN+rVV10, optB88-vdW and RPBE are single points on those structures. optB88-vdW is close kin to rev-vdW-DF2, so their agreement shows little, and RPBE has no dispersion, so it binds large fragments too weakly. A star marks what is adsorbed. Each fragment is alone in its cell on a clean face, where a film that grows is crowded and rough. Energies are electronic, with no zero-point energy unless they say so. The slab is W64, with its lowest 32 atoms held, in a cell of 1.14 nm² by 25 Å, with a dipole correction. Its k-mesh is 3×3 for structures and 3×3 for energies, which are extrapolated from a Gaussian smearing of 0.2 eV. Each energy had a search for lower electronic states. rev-vdW-DF2's also tested for a magnet, and the other methods have spin only where it found one. Free molecules and solids were relaxed in rev-vdW-DF2 too, in cells and meshes of their own, and each method has one cutoff for them and the slab. Atoms count as bonded within 1.22 times the sum of their covalent radii plus 0.1 Å, and hollows of different stacking aren't told apart. Wavenumbers are with the slab held still, so by the reduced mass the stretch of a bond to one of its atoms is too low, by up to about half where that atom is much the lighter.", "search": "The learned potential PET-MAD relaxed 112 starts, which were made by docking it at random sites. It then tried 64 changes to the lowest. Another learned potential relaxed 144 more starts. DFT relaxed 5 of the proposed structures.", "known_errors": ["Against 9 binding energies of H, O and small molecules on Ru, Rh and Ir, derived from measurements, the mean absolute error was 0.33 eV (29% of the mean size) in rev-vdW-DF2, 0.49 (43%) in r²SCAN+rVV10, 0.33 (29%) in optB88-vdW and 0.29 (25%) in RPBE. In rev-vdW-DF2, all of them were too strong. RPBE's error is mostly that of NH₃ and two alkanes, which it binds too weakly or not at all. In rev-vdW-DF2, 7 differences between them of over 0.2 eV (0.61 on average) were 25% off, and 100% had the right sign. So rev-vdW-DF2 missed our pass mark (0.2 eV and 25%, with differences under 50% off and 85% right in sign). Trends between faces are barely tested. No measured case had a halogen, a precursor or a large ligand, or was on Mo or a compound.", "A random 75 early fragments were searched again, about three times as hard and from another seed. In rev-vdW-DF2 that found a state over 0.1 eV lower (3% of a mean formation energy) in 6 of them, by at most 0.8 eV. The larger ones among them had had about 50 to 65 starts on PET-MAD, where later ones have 112."], "first_starts_that_became_something_else_on_PET-MAD": {"CH3CCH2* + O*": 2}, "formation_energy_eV": {"reaction": "3 CH4(g) + H2O(g) → CH3C(CH2)O* + 4.5 H2(g)", "rev-vdW-DF2": 0.91, "r²SCAN+rVV10": 0.99, "optB88-vdW": 0.93, "RPBE": 2.42, "range": "1.51 eV, 115% of their mean size (0.08 eV without RPBE)", "signs": "agree"}, "in_rev-vdW-DF2": {"bonded": "C to 2 W; H to 1 W; C to 1 W; O to 2 W", "bonds_to_the_slab_Å": {"C1–W(s)": [2.31, 2.38], "H3–W(s)": [2.14], "C4–W(s)": [2.3], "O9–W(s)": [2.14, 2.16]}, "own_bonds_Å": {"C1–H2": 1.09, "C1–H3": 1.14, "C1–C4": 1.46, "C4–C5": 1.5, "C5–H6": 1.1, "C5–H7": 1.1, "C5–H8": 1.1, "C4–O9": 1.42}, "bader_charge_e": -1.1, "bader_charges_e": {"C1": -0.39, "H2": 0.04, "H3": 0.01, "C4": 0.25, "C5": 0.04, "H6": 0.02, "H7": 0.01, "H8": 0.01, "O9": -1.1}, "work_function_eV": {"clean": 5.02, "with_it": 4.53}, "d_band_centre_of_the_bonded_atoms_when_clean_eV": 0.0, "largest_move_of_a_slab_atom_Å": 0.09, "wavenumbers_cm-1": "99 134 195 215 242 305 324 472 490 512 650 745 943 956 989 1035 1130 1218 1332 1354 1418 1427 2506 2912 2988 3021 3026", "poses_and_their_eV_above_it_on_the_structures_mesh": [["C to 2 W; H to 1 W; C to 1 W; O to 2 W", 0.0], ["C to 2 W; C to 1 W; O to 2 W", 0.17], ["C to 3 W; H to 1 W; C to 2 W; O to 1 W", 0.21], ["C to 3 W; H to 1 W; C to 1 W; O to 2 W", 0.22]], "structure_Å": "C1 0.00 0.00 1.93; H2 -0.08 -0.88 2.58; H3 1.02 0.49 2.08; C4 -1.10 0.95 2.06; C5 -2.04 0.89 3.23; H6 -2.34 -0.14 3.43; H7 -1.54 1.29 4.14; H8 -2.94 1.49 3.04; O9 -0.80 2.28 1.66; W(s) -1.30 -0.10 0.03; W(s) 1.47 -0.08 0.06; W(s) -2.18 2.59 0.07; W(s) 0.59 2.59 0.04"}, "run_times": ["a search for a fragment's poses with the learned potential PET-MAD (73 atoms): 377 s on 16 vCPUs (Intel Xeon).", "relaxations with a learned potential, and not DFT (73 atoms): 19 s on one shared H100.", "rev-vdW-DF2 relaxation of a slab, 6 runs (64 to 73 atoms): 78 to 307 s each on 16 vCPUs (AMD EPYC, Intel Xeon).", "rev-vdW-DF2 single point on a slab, with a search for lower electronic states, 3 runs (64 to 73 atoms): 122 to 329 s each on 16 vCPUs (AMD EPYC, Intel Xeon).", "r²SCAN+rVV10 single point on a slab, with a search for lower electronic states, 2 runs (64 to 73 atoms): 151 to 412 s each on 16 vCPUs (AMD EPYC, Intel Xeon).", "optB88-vdW single point on a slab, with a search for lower electronic states, 2 runs (64 to 73 atoms): 45 to 85 s each on 16 vCPUs (AMD EPYC).", "RPBE single point on a slab, with a search for lower electronic states, 2 runs (64 to 73 atoms): 29 to 213 s each on 16 vCPUs (AMD EPYC, Intel Xeon).", "rev-vdW-DF2 force constants of an adsorbate by finite differences in the DFT code, 2 runs (73 atoms): 1,043 to 1,341 s each on 16 vCPUs (Intel Xeon)."]}